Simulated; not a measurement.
{"material": "amorphous SiO₂/largely crystalline HfO₂ with an oxide layer of 75% Y and 25% Eu", "family": "dipole layers between amorphous silica and largely crystalline hafnia", "design": {"dopant": "Y", "codopant": "Eu", "share": 25}, "added_cations_1e14_per_cm2": {"Eu": 1.81, "Y": 5.44}, "method": "Learned potentials made this structure. NEP89 quenched the two films, and PET-MAD relaxed them, and then, with every mass set to 25 u, melted the middle of the stack at 5000 K, held it at 3200 K for 4.5 ps, cooled it to 1400 K in 9 ps and then to 100 K, and relaxed it. r²SCAN in VASP at 420 eV (PAW, Γ point, dipole correction) then relaxed it for up to 12 steps, towards 0.12 eV/Å. Atoms tagged 0 stayed where the potentials put them, and those tagged 2 moved as one body. A threshold shift is the vacuum step of a blank, which is the same stack with a layer of HfO₂, less this stack's. The learned potential is poor for open 4f shells, so it melted Y in place of Eu, and only the DFT relaxation tells the two apart. There Eu is trivalent, with its 4f electrons held in the core, so their levels are left out of the gap. Our DFT code has no PAW file of Eu, Gd or Yb with 4f in the core, so VASP calculated these cells. The undoped ones are our DFT code's.", "check_against_measurements": "This method missed its check: for six elements, differences between mean shifts were 0.32 V off, where 0.25 was allowed and predicting no change gives 0.44. That supports a large change's direction, and not its size. The other quantities are unchecked. No measured shift was compared for Eu. Measured with Y alone, in other stacks: −0.14 V for 0.1 nm of its oxide, and −0.22 V for 0.7 nm (Zheng et al., IEEE Transactions on Electron Devices, 2022).", "limits": "There is no silicon channel, gate metal or fixed charge, and the layer was put at the interface by hand. The potentials have no explicit long-range electrostatics. PET-MAD's energies favour large dipoles more than r²SCAN's do, so it probably exaggerates differences between layers. The slab's free faces can set its gap. The melt's height is fixed by an assumed volume for each oxide, which the added thickness mostly repeats.", "note": "This is one small glass. Its step scatters from glass to glass by 0.6 to 1.2 V, depending on the layer, so only the mean of many is a prediction. A state's shares are of its weight inside VASP's PAW spheres, and another division would give other shares.", "zero_of_the_shifts": "The blank only adds HfO₂ to HfO₂, which should shift nothing, yet its vacuum step lies 0.26 ± 0.05 V from that of the stack with no layer, for an unknown cause. So the zero of these shifts is unsure by about that much, and those from the blank were mostly more negative than the measured ones.", "threshold_shift_of_all_cells_V": {"mean": -0.601, "standard_error": 0.073, "cells": 128, "mean_from_the_stack_with_no_layer": -0.336}, "r2SCAN": {"vacuum_step_hafnia_less_silica_eV": -0.693, "slab_gap_eV": 4.076, "highest_filled_state_shares": {"O": 0.92, "Si": 0.0, "Hf": 0.02, "Eu": 0.02, "Y": 0.04}, "lowest_empty_state_shares": {"O": 0.14, "Si": 0.0, "Hf": 0.86, "Eu": 0.0, "Y": 0.0}, "threshold_shift_V": -0.258, "largest_force_left_eV_per_angstrom": 0.056, "dopants": {"Eu": {"effective_coordination_number": 5.35, "oxygen_bond_angstrom": 2.311, "share_of_its_oxygens_on_Si": 0.25, "share_of_its_oxygens_on_Hf": 0.92}, "Y": {"effective_coordination_number": 5.95, "oxygen_bond_angstrom": 2.298, "share_of_its_oxygens_on_Si": 0.5, "share_of_its_oxygens_on_Hf": 0.5}}, "Si_O_Si_bridges": 41, "oxygens_on_one_Si": 14, "O_O_bonds": 0}, "structure_from_the_learned_potentials": {"cell_angstrom": [10.5, 10.5, 29.0], "elements": "O O O O Si O O Si O O O Si O O Si O O Si O O O O O O O O O O Si O Si O Si O O Si O Si O O O O Si O Si O O Si O O Si Si Si O O Si O O O O O Si Si O Si Si O Si Si Si O O O O O O O O O O Hf Hf Hf Hf Hf O Hf O O Hf Hf O O O O O O O O Hf O O O Hf Hf O Hf O O Hf Hf O Hf O O Hf O O O O O O Hf O O Hf Hf Hf O O Hf Hf Hf O Hf O O O O O O O O O O Eu Y O Y O O Y O O O O Y Y O O O O Y Eu", "tags": "01000010101100001000110010110110011101110110101010101000111111100011011021212121222121112212122222112212122111122221211112211211211122221111122111111111111111111111", "positions_angstrom": [[1.927, 1.31, 7.604], [8.637, 7.817, 12.563], [3.949, 4.829, 5.833], [0.362, 1.265, 5.483], [1.901, 1.433, 5.971], [4.692, 8.739, 5.348], [6.281, 6.644, 12.057], [2.369, 4.428, 5.963], [9.752, 2.885, 13.922], [0.579, 6.617, 7.406], [1.72, 3.139, 14.278], [6.801, 5.112, 11.97], [9.398, 4.539, 7.184], [5.057, 4.369, 8.033], [8.849, 8.543, 6.028], [2.846, 0.21, 5.456], [0.673, 10.046, 12.104], [0.757, 1.27, 8.72], [10.086, 7.746, 5.307], [2.122, 8.178, 5.828], [3.254, 0.44, 15.183], [7.977, 7.38, 10.076], [7.41, 8.107, 5.395], [7.438, 3.297, 8.409], [4.967, 2.622, 9.795], [5.612, 6.641, 6.642], [4.772, 8.458, 9.941], [4.29, 8.817, 12.73], [5.364, 5.053, 6.602], [0.608, 4.181, 11.917], [5.813, 4.05, 14.834], [6.166, 9.104, 7.467], [8.04, 3.655, 6.932], [0.987, 2.548, 9.68], [0.017, 4.957, 9.565], [8.929, 8.447, 9.231], [9.86, 1.13, 7.916], [0.878, 6.91, 14.58], [6.681, 1.207, 10.987], [9.137, 2.778, 10.775], [2.357, 2.89, 5.409], [0.976, 10.413, 9.499], [7.35, 7.754, 11.592], [6.804, 4.389, 6.121], [10.491, 3.507, 10.505], [1.598, 4.3, 7.418], [8.724, 0.323, 12.224], [5.981, 8.136, 6.159], [5.392, 0.262, 8.917], [1.528, 5.65, 5.208], [5.2, 1.109, 10.236], [9.491, 1.085, 6.328], [6.015, 3.708, 9.176], [8.904, 10.156, 5.877], [3.611, 9.394, 7.654], [0.962, 7.053, 5.889], [4.584, 3.055, 15.052], [10.367, 8.213, 10.098], [8.387, 9.928, 9.655], [2.428, 8.65, 10.752], [6.364, 4.568, 10.506], [7.73, 10.441, 11.062], [3.905, 9.133, 11.233], [8.875, 8.168, 7.602], [4.966, 9.235, 8.546], [0.256, 5.11, 7.922], [6.225, 4.144, 13.203], [0.51, 3.873, 13.602], [3.306, 9.262, 6.055], [0.994, 9.386, 10.718], [4.111, 0.32, 11.139], [8.444, 2.309, 6.108], [2.551, 6.532, 23.73], [8.003, 5.539, 18.012], [2.547, 1.283, 23.733], [1.095, 7.874, 17.925], [6.049, 8.972, 23.789], [5.28, 8.5, 15.644], [4.296, 1.322, 21.779], [9.618, 7.867, 19.545], [9.55, 5.161, 22.259], [4.299, 2.576, 23.363], [0.8, 7.824, 23.36], [3.994, 1.72, 16.41], [7.798, 7.825, 23.36], [9.519, 0.227, 15.482], [0.751, 6.663, 19.6], [9.799, 2.594, 19.626], [7.798, 1.325, 21.778], [0.799, 2.574, 23.361], [2.443, 9.223, 18.522], [2.55, 8.973, 23.792], [6.042, 0.538, 19.946], [0.801, 4.046, 21.972], [0.795, 1.324, 21.777], [2.55, 3.724, 23.79], [9.548, 6.529, 23.731], [7.796, 6.575, 21.776], [5.946, 5.432, 19.97], [4.34, 6.81, 19.666], [6.047, 6.532, 23.73], [9.549, 3.72, 23.784], [2.62, 5.349, 20.109], [2.552, 10.411, 22.264], [9.374, 4.09, 18.344], [6.049, 1.283, 23.733], [6.049, 5.161, 22.26], [8.387, 5.01, 12.142], [9.578, 0.122, 20.177], [7.812, 6.958, 19.486], [4.143, 1.423, 19.678], [7.799, 9.298, 21.973], [6.049, 10.412, 22.263], [9.55, 8.969, 23.784], [6.05, 3.723, 23.787], [7.977, 1.322, 19.603], [4.297, 6.573, 21.774], [0.248, 5.405, 14.17], [5.972, 8.014, 19.687], [0.898, 0.097, 18.004], [7.724, 8.141, 17.779], [4.299, 4.046, 21.973], [4.299, 7.823, 23.361], [0.786, 4.99, 18.192], [9.549, 5.37, 20.12], [7.8, 2.576, 23.361], [2.618, 4.102, 18.439], [7.835, 1.512, 16.034], [4.299, 9.296, 21.974], [4.536, 2.909, 18.346], [4.142, 6.945, 16.106], [0.748, 1.248, 19.687], [9.551, 10.411, 22.261], [0.803, 9.297, 21.974], [2.55, 5.161, 22.26], [7.799, 4.048, 21.972], [2.546, 7.895, 20.017], [7.081, 1.125, 14.202], [7.496, 3.001, 18.675], [0.822, 7.551, 13.078], [10.36, 7.895, 15.397], [9.55, 1.279, 23.733], [0.798, 6.572, 21.776], [4.043, 5.578, 17.85], [2.238, 2.664, 17.027], [5.114, 10.147, 14.256], [9.866, 9.388, 13.627], [7.02, 3.485, 15.788], [9.697, 9.004, 17.398], [3.899, 0.25, 18.069], [4.033, 8.076, 17.862], [10.111, 6.352, 11.74], [2.532, 0.076, 20.169], [5.442, 5.493, 15.515], [8.041, 0.344, 17.834], [6.734, 9.241, 11.574], [0.683, 1.823, 15.687], [8.084, 2.443, 12.667], [9.534, 2.759, 16.785], [5.882, 0.807, 16.432], [2.374, 6.806, 15.235], [2.37, 2.597, 19.772], [6.015, 9.447, 17.813], [6.116, 4.452, 17.859]]}, "structure_after_r2SCAN": {"cell_angstrom": [10.5, 10.5, 29.0], "elements": "O O O O Si O O Si O O O Si O O Si O O Si O O O O O O O O O O Si O Si O Si O O Si O Si O O O O Si O Si O O Si O O Si Si Si O O Si O O O O O Si Si O Si Si O Si Si Si O O O O O O O O O O Hf Hf Hf Hf Hf O Hf O O Hf Hf O O O O O O O O Hf O O O Hf Hf O Hf O O Hf Hf O Hf O O Hf O O O O O O Hf O O Hf Hf Hf O O Hf Hf Hf O Hf O O O O O O O O O O Eu Y O Y O O Y O O O O Y Y O O O O Y Eu", "tags": "01000010101100001000110010110110011101110110101010101000111111100011011021212121222121112212122222112212122111122221211112211211211122221111122111111111111111111111", "positions_angstrom": [[1.927, 1.31, 7.604], [8.655, 7.732, 12.538], [3.949, 4.829, 5.833], [0.362, 1.265, 5.483], [1.901, 1.433, 5.971], [4.692, 8.739, 5.348], [6.296, 6.592, 12.036], [2.369, 4.428, 5.963], [9.982, 2.771, 13.733], [0.579, 6.617, 7.406], [1.946, 3.114, 14.078], [6.812, 5.061, 11.873], [9.398, 4.539, 7.184], [5.057, 4.369, 8.033], [8.849, 8.543, 6.028], [2.846, 0.21, 5.456], [0.845, 10.021, 12.129], [0.757, 1.27, 8.72], [10.086, 7.746, 5.307], [2.122, 8.178, 5.828], [3.358, 0.344, 14.885], [7.983, 7.356, 10.063], [7.41, 8.107, 5.395], [7.438, 3.297, 8.409], [4.993, 2.613, 9.845], [5.612, 6.641, 6.642], [4.83, 8.4, 9.906], [4.275, 8.558, 12.634], [5.364, 5.053, 6.602], [0.695, 4.181, 11.81], [5.952, 3.93, 14.597], [6.166, 9.104, 7.467], [8.04, 3.655, 6.932], [1.023, 2.566, 9.634], [0.004, 4.966, 9.543], [8.914, 8.441, 9.218], [9.86, 1.13, 7.916], [1.002, 6.844, 14.385], [6.703, 1.176, 10.995], [9.157, 2.777, 10.706], [2.357, 2.89, 5.409], [0.949, 10.432, 9.521], [7.358, 7.71, 11.585], [6.804, 4.389, 6.121], [10.516, 3.501, 10.457], [1.598, 4.3, 7.418], [8.876, 0.291, 12.047], [5.981, 8.136, 6.159], [5.351, 0.266, 8.933], [1.528, 5.65, 5.208], [5.21, 1.088, 10.278], [9.491, 1.085, 6.328], [6.011, 3.692, 9.157], [8.904, 10.156, 5.877], [3.611, 9.394, 7.654], [0.962, 7.053, 5.889], [4.753, 2.99, 15.075], [10.344, 8.248, 10.102], [8.288, 9.895, 9.575], [2.452, 8.623, 10.603], [6.392, 4.648, 10.383], [7.752, 10.42, 11.021], [3.915, 9.019, 11.181], [8.875, 8.168, 7.602], [4.966, 9.235, 8.546], [0.256, 5.11, 7.922], [6.156, 3.991, 12.954], [0.69, 3.83, 13.471], [3.306, 9.262, 6.055], [1.03, 9.373, 10.706], [4.194, 0.216, 11.209], [8.444, 2.309, 6.108], [2.625, 6.241, 23.387], [8.117, 5.24, 17.741], [2.621, 0.992, 23.39], [1.174, 7.605, 17.664], [6.123, 8.681, 23.446], [5.409, 8.343, 15.422], [4.37, 1.032, 21.436], [9.688, 7.566, 19.262], [9.624, 4.87, 21.915], [4.373, 2.285, 23.02], [0.874, 7.534, 23.017], [4.116, 1.493, 16.215], [7.872, 7.534, 23.017], [9.632, 0.095, 15.285], [0.831, 6.382, 19.29], [9.822, 2.315, 19.323], [7.872, 1.034, 21.435], [0.874, 2.284, 23.018], [2.519, 8.952, 18.235], [2.624, 8.682, 23.449], [6.115, 0.277, 19.603], [0.875, 3.755, 21.629], [0.869, 1.033, 21.434], [2.624, 3.433, 23.447], [9.622, 6.238, 23.388], [7.87, 6.284, 21.433], [6.024, 5.138, 19.642], [4.412, 6.539, 19.353], [6.122, 6.241, 23.387], [9.624, 3.43, 23.441], [2.702, 5.073, 19.791], [2.626, 10.12, 21.92], [9.495, 3.821, 18.033], [6.123, 0.992, 23.39], [6.123, 4.87, 21.916], [8.386, 4.942, 12.125], [9.65, -0.154, 19.835], [7.888, 6.672, 19.181], [4.192, 1.147, 19.387], [7.873, 9.007, 21.63], [6.123, 10.121, 21.92], [9.624, 8.678, 23.441], [6.124, 3.432, 23.444], [8.064, 1.041, 19.281], [4.371, 6.282, 21.43], [0.367, 5.332, 14.071], [6.044, 7.716, 19.394], [1.008, -0.166, 17.721], [7.794, 7.848, 17.504], [4.373, 3.755, 21.63], [4.373, 7.532, 23.017], [0.878, 4.721, 17.888], [9.654, 5.072, 19.806], [7.874, 2.285, 23.018], [2.706, 3.847, 18.137], [7.991, 1.345, 15.896], [4.373, 9.005, 21.631], [4.601, 2.659, 18.134], [4.28, 6.782, 15.828], [0.819, 1.0, 19.368], [9.625, 10.12, 21.918], [0.877, 9.006, 21.631], [2.624, 4.87, 21.917], [7.873, 3.757, 21.628], [2.636, 7.617, 19.717], [7.268, 0.921, 14.046], [7.614, 2.574, 18.063], [0.901, 7.455, 12.87], [10.486, 7.815, 15.205], [9.624, 0.988, 23.39], [0.872, 6.281, 21.433], [4.093, 5.344, 17.52], [2.338, 2.412, 16.765], [5.274, 10.018, 13.984], [9.9, 9.315, 13.507], [7.287, 3.34, 15.319], [9.772, 8.776, 17.196], [3.957, -0.007, 17.768], [4.124, 7.84, 17.585], [10.107, 6.288, 11.645], [2.592, -0.197, 19.853], [5.642, 5.395, 15.253], [8.166, 0.017, 17.56], [6.776, 9.222, 11.622], [0.886, 1.61, 15.338], [8.196, 2.409, 12.648], [9.748, 2.533, 16.494], [5.995, 0.65, 16.23], [2.515, 6.75, 14.986], [2.417, 2.321, 19.451], [6.114, 9.21, 17.548], [6.186, 4.19, 17.503]]}, "run_times": ["melt and quench of 2 cells with the learned potential PET-MAD, 64 runs (164 atoms): 2,312 to 5,777 s each on 4 vCPUs (AMD EPYC, Intel Xeon).", "r²SCAN relaxation in VASP, 128 runs (164 atoms): 1,114 to 4,416 s each on 16 vCPUs (AMD EPYC, Intel Xeon).", "HSE06 single point in VASP, 4 runs (164 atoms): 1,417 to 2,151 s each on 16 vCPUs (AMD EPYC)."]}